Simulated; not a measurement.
{"material": "amorphous SiO₂/largely crystalline HfO₂ with an oxide layer of 50% Dy and 50% P", "family": "dipole layers between amorphous silica and largely crystalline hafnia", "design": {"dopant": "Dy", "codopant": "P", "share": 50}, "added_cations_1e14_per_cm2": {"Dy": 3.63, "P": 3.63}, "method": "Learned potentials made this structure. NEP89 quenched the two films, and PET-MAD relaxed them, and then, with every mass set to 25 u, melted the middle of the stack at 5000 K, held it at 3200 K for 4.5 ps, cooled it to 1400 K in 9 ps and then to 100 K, and relaxed it. r²SCAN in our DFT code at 500 eV (PAW, Γ point, dipole correction) then relaxed it for up to 12 steps, towards 0.12 eV/Å. Atoms tagged 0 stayed where the potentials put them, and those tagged 2 moved as one body. The undoped stacks' and crystalline oxides' values were calculated beforehand in our DFT code, with the same PAW files. A threshold shift is the vacuum step of a blank, which is the same stack with a layer of HfO₂, less this stack's. The learned potential is poor for open 4f shells, so it melted Y in place of Dy, and only the DFT relaxation tells the two apart. There Dy is trivalent, with its 4f electrons held in the core, so their levels are left out of the gap. In trials with P alone, no chain of bonds joined the silica to the hafnia in 3 of 16 cells. The shift of such a cell is that of two separate faces with the oxide between them, and not of a bonded gate stack.", "check_against_measurements": "This method missed its check: for six elements, differences between mean shifts were 0.32 V off, where 0.25 was allowed and predicting no change gives 0.44. That supports a large change's direction, and not its size. The other quantities are unchecked. Measured with Dy alone, in other stacks: about −0.25 V from a 1 nm cap, of which an unknown share reached the interface (Van Elshocht et al., Journal of Vacuum Science and Technology B 27, 209, 2009). No measured shift was compared for P.", "limits": "There is no silicon channel, gate metal or fixed charge, and the layer was put at the interface by hand. The potentials have no explicit long-range electrostatics. PET-MAD's energies favour large dipoles more than r²SCAN's do, so it probably exaggerates differences between layers. The slab's free faces can set its gap. The melt's height is fixed by an assumed volume for each oxide, which the added thickness mostly repeats.", "note": "This is one small glass. Its step scatters from glass to glass by 0.6 to 1.2 V, depending on the layer, so only the mean of many is a prediction. A state's shares are as our DFT code divides it among the atoms, and another division would give other shares.", "caution": "Some of these results are doubtful; see the notes after them.", "zero_of_the_shifts": "The blank only adds HfO₂ to HfO₂, which should shift nothing, yet its vacuum step lies 0.26 ± 0.05 V from that of the stack with no layer, for an unknown cause. So the zero of these shifts is unsure by about that much, and those from the blank were mostly more negative than the measured ones. This layer's mean shift is negative from the blank and positive from the stack with no layer, so the calculation doesn't show which way it moves a threshold.", "threshold_shift_of_all_cells_V": {"mean": -0.204, "standard_error": 0.08, "cells": 128, "mean_from_the_stack_with_no_layer": 0.061}, "r2SCAN": {"vacuum_step_hafnia_less_silica_eV": -2.027, "slab_gap_eV": 4.367, "highest_filled_state_shares": {"O": 0.95, "Si": 0.02, "Hf": 0.01, "Dy": 0.02, "P": 0.0}, "lowest_empty_state_shares": {"O": 0.4, "Si": 0.0, "Hf": 0.59, "Dy": 0.01, "P": 0.0}, "threshold_shift_V": 1.011, "largest_force_left_eV_per_angstrom": 1.271, "dopants": {"Dy": {"effective_coordination_number": 5.56, "oxygen_bond_angstrom": 2.251, "share_of_its_oxygens_on_Si": 0.06, "share_of_its_oxygens_on_Hf": 0.83}, "P": {"effective_coordination_number": 3.92, "oxygen_bond_angstrom": 1.546, "share_of_its_oxygens_on_Si": 0.07, "share_of_its_oxygens_on_Hf": 0.73}}, "Si_O_Si_bridges": 46, "oxygens_on_one_Si": 4, "O_O_bonds": 0}, "structure_from_the_learned_potentials": {"cell_angstrom": [10.5, 10.5, 30.0], "elements": "O Si O O O Si Si Si Si O O Si O O O O Si O O O O O O Si O Si O O O O O Si O O O O Si O O Si O O Si O Si Si O O O Si Si Si Si O Si Si O Si O O O Si Si O O O O O O O O O O Hf O O O Hf Hf Hf O O O Hf O O O O Hf Hf Hf Hf O Hf Hf O O O O O Hf Hf O O O Hf Hf Hf O O O O O O O Hf O O O O O O O Hf O O Hf Hf Hf O O Hf O O O O Hf O O O O O O Hf O O O O O Dy O O P P O Dy O O O O P O P O O Dy O Dy", "tags": "100111011111110000011000110101110111101010111000010100011101000001110001222211122121211111112122112221212221222211121112211212122111221122112212111111111111111111111111", "positions_angstrom": [[4.332, 9.643, 11.962], [4.524, 10.298, 5.915], [1.972, 4.996, 6.461], [3.326, 0.153, 9.805], [2.328, 5.271, 10.802], [4.465, 3.185, 12.157], [3.104, 3.962, 7.032], [9.634, 5.764, 12.167], [5.745, 9.287, 11.239], [0.725, 8.588, 10.463], [9.046, 6.971, 13.06], [0.645, 9.446, 11.846], [3.91, 1.668, 12.027], [7.394, 3.079, 10.441], [4.598, 0.019, 7.553], [3.506, 0.895, 5.252], [0.924, 6.164, 6.927], [7.426, 4.479, 6.308], [9.435, 8.549, 8.625], [0.628, 5.254, 12.709], [6.888, 10.35, 11.628], [1.912, 10.171, 6.857], [0.801, 6.593, 8.496], [9.848, 1.529, 6.26], [0.787, 8.644, 13.194], [5.844, 6.383, 11.24], [3.828, 8.836, 5.691], [8.424, 1.789, 12.29], [4.62, 3.964, 6.364], [3.216, 3.992, 12.903], [4.614, 6.34, 10.165], [10.402, 7.495, 9.551], [3.237, 8.404, 8.21], [6.058, 3.14, 12.684], [5.399, 5.769, 12.677], [2.985, 6.594, 13.056], [3.307, 0.305, 11.427], [7.57, 10.186, 7.509], [8.624, 4.44, 12.345], [2.565, 8.672, 6.735], [9.538, 9.962, 12.158], [9.697, 3.078, 6.666], [7.599, 3.181, 12.045], [6.34, 7.858, 11.62], [4.418, 6.407, 13.851], [2.15, 1.126, 6.135], [9.974, 0.565, 7.573], [9.91, 5.659, 6.543], [6.497, 2.114, 6.896], [3.691, 5.007, 9.973], [7.138, 0.727, 6.325], [8.388, 0.408, 11.429], [8.919, 4.444, 7.014], [8.658, 4.427, 8.633], [4.135, 9.626, 8.838], [7.318, 4.385, 9.526], [5.463, 9.192, 9.638], [2.244, 5.276, 12.428], [6.092, 4.233, 8.511], [1.741, 0.141, 11.819], [2.488, 2.455, 7.031], [8.942, 10.105, 8.391], [6.124, 3.7, 6.967], [1.508, 7.546, 6.253], [8.492, 1.073, 5.48], [7.077, 5.654, 10.492], [8.756, 0.338, 9.85], [9.781, 6.406, 10.623], [3.309, 4.565, 8.497], [6.03, 0.002, 5.379], [0.724, 1.404, 5.403], [4.532, 3.8, 10.662], [3.594, 2.637, 22.93], [5.344, 3.754, 23.211], [0.097, 5.164, 22.729], [5.337, 5.125, 24.68], [8.813, 6.516, 20.91], [7.04, 0.151, 20.447], [7.123, 5.414, 20.681], [7.097, 1.171, 24.321], [7.095, 10.414, 22.739], [7.144, 1.47, 18.877], [1.843, 10.375, 24.693], [8.686, 2.713, 19.221], [7.092, 7.888, 22.922], [5.48, 6.646, 20.651], [8.855, 9.205, 21.081], [1.834, 9.158, 21.04], [1.761, 7.842, 19.302], [5.652, 7.942, 18.986], [0.075, 5.25, 20.674], [1.896, 2.938, 19.231], [3.582, 5.165, 22.729], [0.073, 3.422, 16.687], [8.848, 3.753, 23.214], [8.841, 5.128, 24.681], [0.098, 6.637, 19.269], [7.244, 4.09, 19.19], [8.85, 10.375, 24.691], [5.345, 10.376, 24.694], [5.342, 9.006, 23.221], [3.765, 5.552, 20.668], [3.591, 10.413, 22.737], [5.839, 7.89, 16.84], [0.097, 2.638, 22.932], [3.588, 6.416, 24.315], [1.845, 3.755, 23.218], [0.092, 10.438, 20.647], [0.096, 10.415, 22.733], [0.09, 7.889, 22.925], [5.348, 2.318, 24.74], [1.837, 7.568, 24.744], [1.561, 1.287, 20.339], [0.522, 1.961, 15.331], [5.366, 1.309, 20.677], [3.596, 1.168, 24.321], [1.717, 3.931, 21.051], [8.899, 3.942, 21.054], [1.466, 7.009, 17.261], [1.847, 2.318, 24.748], [5.342, 7.565, 24.743], [3.36, 1.512, 18.423], [7.288, 9.194, 19.014], [7.089, 6.418, 24.31], [5.394, 4.32, 17.34], [7.087, 5.164, 22.725], [9.528, 8.535, 14.157], [8.842, 9.006, 23.217], [0.096, 1.167, 24.321], [3.698, 6.953, 18.871], [8.649, 3.239, 17.178], [8.926, 7.917, 19.372], [7.098, 2.639, 22.927], [8.838, 7.568, 24.742], [4.1, 5.553, 15.137], [1.96, 6.475, 20.808], [1.84, 9.006, 23.218], [3.59, 7.889, 22.931], [5.364, 4.125, 21.086], [7.235, 6.625, 18.847], [1.841, 5.126, 24.691], [8.846, 2.318, 24.748], [0.04, 3.768, 18.996], [0.09, 6.42, 24.314], [0.179, 7.366, 15.219], [10.165, 5.361, 16.453], [2.992, 9.587, 18.523], [0.191, 1.389, 17.651], [7.035, 6.296, 15.344], [3.563, 0.159, 20.562], [5.223, 7.779, 14.382], [2.102, 0.289, 16.465], [0.05, 6.858, 16.634], [0.564, 0.728, 16.272], [9.346, 7.533, 17.294], [3.496, 5.316, 17.098], [5.33, 9.223, 20.659], [7.525, 8.697, 14.966], [10.271, 10.086, 15.729], [3.503, 4.172, 19.232], [6.435, 7.703, 15.41], [1.952, 3.696, 17.247], [3.333, 0.216, 17.49], [9.016, 1.194, 20.522], [4.611, 0.062, 16.799], [7.334, 5.084, 17.092], [0.106, 9.176, 19.087], [5.391, 2.843, 19.047]]}, "structure_after_r2SCAN": {"cell_angstrom": [10.5, 10.5, 30.0], "elements": "O Si O O O Si Si Si Si O O Si O O O O Si O O O O O O Si O Si O O O O O Si O O O O Si O O Si O O Si O Si Si O O O Si Si Si Si O Si Si O Si O O O Si Si O O O O O O O O O O Hf O O O Hf Hf Hf O O O Hf O O O O Hf Hf Hf Hf O Hf Hf O O O O O Hf Hf O O O Hf Hf Hf O O O O O O O Hf O O O O O O O Hf O O Hf Hf Hf O O Hf O O O O Hf O O O O O O Hf O O O O O Dy O O P P O Dy O O O O P O P O O Dy O Dy", "tags": "100111011111110000011000110101110111101010111000010100011101000001110001222211122121211111112122112221212221222211121112211212122111221122112212111111111111111111111111", "positions_angstrom": [[4.324, 9.418, 11.973], [4.524, 10.298, 5.915], [1.972, 4.996, 6.461], [3.268, 0.043, 9.854], [2.452, 5.272, 10.873], [4.475, 2.952, 12.074], [3.104, 3.962, 7.032], [9.69, 5.496, 12.072], [5.743, 9.129, 11.236], [0.727, 8.414, 10.584], [9.111, 6.542, 13.155], [0.576, 9.267, 11.972], [3.948, 1.438, 12.008], [7.372, 2.937, 10.348], [4.598, 0.019, 7.553], [3.506, 0.895, 5.252], [0.924, 6.164, 6.927], [7.426, 4.479, 6.308], [9.435, 8.549, 8.625], [0.682, 5.009, 12.613], [6.886, 10.189, 11.61], [1.912, 10.171, 6.857], [0.801, 6.593, 8.496], [9.848, 1.529, 6.26], [0.608, 8.483, 13.372], [5.883, 6.233, 11.252], [3.828, 8.836, 5.691], [8.403, 1.627, 12.266], [4.62, 3.964, 6.364], [3.194, 3.696, 12.823], [4.702, 6.213, 10.143], [10.384, 7.447, 9.567], [3.237, 8.404, 8.21], [6.063, 2.929, 12.599], [5.428, 5.453, 12.6], [3.093, 6.181, 13.386], [3.285, 0.078, 11.482], [7.57, 10.186, 7.509], [8.685, 4.188, 12.22], [2.565, 8.672, 6.735], [9.556, 9.864, 12.034], [9.697, 3.078, 6.666], [7.592, 2.99, 11.952], [6.324, 7.707, 11.68], [4.586, 5.772, 13.975], [2.15, 1.126, 6.135], [9.974, 0.565, 7.573], [9.91, 5.659, 6.543], [6.497, 2.114, 6.896], [3.744, 4.914, 9.976], [7.138, 0.727, 6.325], [8.379, 0.258, 11.396], [8.919, 4.444, 7.014], [8.658, 4.427, 8.633], [4.135, 9.626, 8.838], [7.329, 4.302, 9.514], [5.441, 9.108, 9.639], [2.305, 5.055, 12.471], [6.092, 4.233, 8.511], [1.767, -0.126, 11.991], [2.488, 2.455, 7.031], [8.942, 10.105, 8.391], [6.124, 3.7, 6.967], [1.508, 7.546, 6.253], [8.492, 1.073, 5.48], [7.139, 5.53, 10.536], [8.694, 0.343, 9.813], [9.775, 6.298, 10.608], [3.309, 4.565, 8.497], [6.03, 0.002, 5.379], [0.724, 1.404, 5.403], [4.493, 3.609, 10.595], [4.265, 1.052, 22.861], [6.015, 2.169, 23.142], [0.768, 3.579, 22.66], [6.008, 3.54, 24.611], [9.448, 4.993, 20.832], [7.756, -1.285, 20.377], [7.747, 3.875, 20.617], [7.768, -0.414, 24.252], [7.765, 8.829, 22.67], [7.888, 0.041, 18.746], [2.514, 8.789, 24.624], [9.397, 1.291, 19.093], [7.762, 6.303, 22.852], [6.081, 5.082, 20.691], [9.547, 7.684, 21.018], [2.49, 7.651, 20.959], [2.409, 6.381, 19.272], [6.205, 6.479, 19.134], [0.738, 3.802, 20.616], [2.523, 1.468, 19.165], [4.253, 3.58, 22.66], [0.792, 2.245, 16.604], [9.518, 2.167, 23.145], [9.511, 3.542, 24.612], [0.757, 5.238, 19.25], [7.901, 2.645, 19.055], [9.52, 8.79, 24.622], [6.015, 8.79, 24.625], [6.012, 7.42, 23.152], [4.37, 3.975, 20.62], [4.262, 8.828, 22.668], [6.148, 6.621, 17.074], [0.767, 1.052, 22.863], [4.258, 4.831, 24.246], [2.515, 2.17, 23.148], [0.751, 8.956, 20.581], [0.766, 8.83, 22.664], [0.761, 6.304, 22.856], [6.019, 0.732, 24.671], [2.507, 5.983, 24.675], [2.231, -0.198, 20.301], [1.126, 0.545, 15.509], [6.072, -0.197, 20.498], [4.266, -0.417, 24.252], [2.408, 2.423, 20.99], [9.554, 2.41, 20.964], [2.057, 5.748, 17.17], [2.518, 0.732, 24.679], [6.013, 5.98, 24.674], [3.996, 0.035, 18.372], [7.885, 7.733, 19.028], [7.76, 4.833, 24.241], [6.031, 2.959, 17.203], [7.758, 3.578, 22.656], [9.757, 7.697, 14.537], [9.513, 7.42, 23.148], [0.767, -0.419, 24.252], [4.295, 5.416, 18.894], [9.379, 2.109, 17.08], [9.547, 6.422, 19.324], [7.769, 1.054, 22.858], [9.508, 5.982, 24.672], [4.433, 4.662, 15.085], [2.587, 4.96, 20.78], [2.511, 7.42, 23.149], [4.26, 6.303, 22.861], [6.041, 2.55, 20.994], [7.804, 5.197, 18.849], [2.512, 3.54, 24.622], [9.516, 0.733, 24.678], [0.74, 2.51, 18.913], [0.761, 4.834, 24.245], [0.659, 6.502, 15.217], [11.199, 4.086, 15.849], [3.816, 8.089, 18.503], [0.785, 0.224, 17.898], [7.396, 5.273, 15.414], [4.232, -1.29, 20.533], [5.57, 6.937, 14.665], [2.439, -1.265, 16.747], [0.72, 5.553, 16.425], [1.038, -0.571, 16.565], [9.897, 5.748, 17.234], [4.156, 3.961, 17.026], [5.969, 7.712, 20.786], [7.826, 7.74, 15.441], [10.475, 8.938, 16.249], [4.18, 2.633, 19.16], [6.765, 6.646, 15.648], [2.666, 2.305, 17.194], [3.907, -1.248, 17.443], [9.686, -0.279, 20.432], [4.979, -1.28, 16.455], [7.924, 3.844, 17.009], [0.73, 7.738, 18.99], [6.08, 1.379, 18.886]]}, "notes_on_the_results": {"known_limit": "Where our DFT code holds a lanthanide's 4f shell in the core, it uses pslibrary's PAW files with an added f projector. That projector was set by agreement with VASP, so a repeat in VASP isn't wholly independent. "}, "run_times": ["melt and quench of 2 cells with the learned potential PET-MAD, 64 runs (168 atoms): 2,572 to 6,268 s each on 4 vCPUs (AMD EPYC, Intel Xeon).", "r²SCAN relaxation in our DFT code, 128 runs (168 atoms): 143 to 1,090 s each on 16 vCPUs (AMD EPYC, Intel Xeon).", "HSE06 single point in our DFT code, 4 runs (168 atoms): 658 to 1,428 s each on 16 vCPUs (AMD EPYC, Intel Xeon)."]}